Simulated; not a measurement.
{"formula": "ScPd6Cu5", "space_group": "Cmmm", "property": "relaxed structure and formation energy", "method": {"name": "r²SCAN", "program": "dft", "known_error": "On alloys and other crystals with few anions or none in our tests, it missed measured formation enthalpies by 0.05 eV per atom and volumes by 1.5% on average. Its competing phases and elements may have used any of our builds. Put on one zero, their energies agreed within 0.13 meV per atom in nine of ten, but about one magnetic run in fifty ended in another state."}, "notes": ["A learned potential took the relaxation's first steps, and DFT finished it. No distortion of lower symmetry was looked for, except any that an order of spins or orbitals brings, so the crystal may be unstable against one.", "The hull is built from a list of measured and predicted phases of these elements, in the same method. Most of those were relaxed by a learned potential and then loosely by DFT, which in a few left the potential's cell as it was.", "In our tests the cohesive energies of 22 transition metals missed by 0.4 eV per atom on average, and a compound carries its elements' errors in proportion.", "The states at the Fermi level are averaged over about 0.1 eV.", "A label such as Pd1 counts that element's sites, in the structure's order.", "The formation energy is relative to hcp Sc (ferromagnetic in r²SCAN, unlike the real metal; the moments lower that metal by about 40 meV per Sc atom), fcc Pd (ferromagnetic in r²SCAN, unlike the real metal; the moments lower that metal by about 10 meV per Pd atom) and fcc Cu.", "Our list of phases has no other structure of this formula, so none was compared."], "structure": {"cell": {"a": 4.251, "b": 12.723, "c": 6.124}, "sites": [["Sc", "2a", 0, 0, 0], ["Pd", "4l", 0, 0.5, 0.259], ["Pd", "8n", 0, 0.1699, 0.2552], ["Cu", "2d", 0, 0, 0.5], ["Cu", "4i", 0, 0.3327, 0], ["Cu", "4j", 0, 0.3357, 0.5]], "relaxed_in": "r²SCAN", "before_relaxation": {"source": "a calculated one from the Alexandria database", "space_group": "Cmmm", "cell": {"a": 4.069, "b": 12.12, "c": 6.979}, "sites": [["Sc", "2a", 0, 0, 0], ["Pd", "4l", 0, 0.5, 0.2545], ["Pd", "8n", 0, 0.1686, 0.2568], ["Cu", "2d", 0, 0, 0.5], ["Cu", "4i", 0, 0.3274, 0], ["Cu", "4j", 0, 0.3368, 0.5]]}}, "values": {"formation_energy_eV_per_atom": -0.35, "energy_above_hull_meV_per_atom": 15, "cohesive_energy_eV_per_atom": 4.36, "band_gap_eV": 0.0, "states_at_fermi_level_per_eV_per_atom": 0.24, "unenhanced_sommerfeld_coefficient_mJ_per_K2_per_mol_of_atoms": 0.57, "density_g_per_cm3": 10.04, "volume_Å3_per_atom": 13.8, "magnetic_order": "none", "dimensions_of_bonding": 3, "is_polar": false, "nearest_neighbours_Å": {"Pd–Cu": 2.56, "Sc–Pd": 2.65}, "neighbours": {"Sc": "8 Pd (4 at 2.65 and 4 at 2.67 Å) and 6 Cu (4 at 3.01 and 2 at 3.06 Å)", "Pd1": "6 Cu (2 at 2.56, 2 at 2.59 and 2 at 2.65 Å), 2 Sc at 2.65 Å and 5 Pd (1 at 2.95 and 4 at 3.03 Å)", "Pd2": "7 Cu at 2.59 to 2.64 Å, 1 Sc at 2.67 Å and 5 Pd (2 at 2.95, 1 at 3.00 and 2 at 3.03 Å)", "Cu1": "8 Pd (4 at 2.59 and 4 at 2.63 Å), 4 Cu at 2.98 Å and 2 Sc at 3.06 Å", "Cu2": "8 Pd (2 at 2.60, 4 at 2.64 and 2 at 2.65 Å), 4 Cu (2 at 2.99 and 2 at 3.06 Å) and 2 Sc at 3.01 Å", "Cu3": "8 Pd (2 at 2.56, 2 at 2.59 and 4 at 2.60 Å) and 6 Cu (2 at 2.98, 2 at 3.05 and 2 at 3.06 Å)"}, "lowest_mixture_of_other_formulas": [{"formula": "Pd3Cu4", "space_group": "R-3", "share_of_atoms": 0.467, "formation_energy_eV_per_atom": -0.121, "structure_is_from": "Alexandria"}, {"formula": "ScPd3", "space_group": "Pm-3m", "share_of_atoms": 0.333, "formation_energy_eV_per_atom": -0.867, "structure_is_from": "the Materials Project"}, {"formula": "PdCu3", "space_group": "P4/mmm", "share_of_atoms": 0.2, "formation_energy_eV_per_atom": -0.102, "structure_is_from": "the Materials Project"}], "energy_above_that_mixture_meV_per_atom": 15}, "notes_on_the_results": {"notes": ["No lower state came from starting with parallel spins."]}, "run_times": {"relaxation_and_ground_state": ["The learned potential PET-MAD, first guess at the structure, which DFT may not use (12 atoms): 15 s on 4 vCPUs (Intel Xeon).", "r²SCAN single point, 5 runs (12 atoms): from 14 s (192 k-points, spin-polarised, light settings) to 47 s (540 k-points) on 4 vCPUs (Intel Xeon), summing to 2.1 min.", "r²SCAN relaxation, 3 runs (12 atoms): from 8 s (216 k-points, 4 steps) to 18 s (540 k-points, 6 steps) on 16 vCPUs, summing to 36 s.", "r²SCAN single point with band energies (12 atoms, 270 k-points, bands at 220 k-points): 18 s on 16 vCPUs (Intel Xeon).", "Together these used 24 vCPU-minutes."]}}